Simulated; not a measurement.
{"material": "anatase TiO₂ with 2 La for Ti and 1 O vacancy in 16 formula units, in the lowest arrangement found, stress-free", "wanted": "its permittivity, soft modes and gap, as a capacitor's dielectric", "series": ["anatase TiO₂ with 2 M for Ti and 1 O vacancy in 16 formula units, in the lowest arrangement found, stress-free: M changes", "anatase TiO₂ with n times 2 La for Ti and 1 O vacancy, in the lowest arrangement found, stress-free: the share changes", "anatase TiO₂ with 2 La for Ti in 16 formula units, made neutral, in the lowest arrangement found, stress-free: what makes it neutral changes"], "method": "Plane-wave PAW DFT in VASP 6.6.1 (a patched build, r10), at 0 K and without spin, in a neutral periodic cell, Ti₁₄La₂O₃₁. It has a cutoff of 600 eV, mostly the GW potentials, a correction for Pulay stress, and 4 k-points, moved a quarter of a step off Γ. The learned potential PET-MAD relaxed all 49 distinct arrangements of the added and missing atoms. It then searched for distortions from 222 shaken starts, and PBEsol relaxed its lowest 3 minima and went on from the lowest. The arrangements had two searches, of which the second and longer favoured symmetric ones, and replaced the first only if PBEsol put it 3 meV per formula unit lower. Each functional relaxed the atoms and the lattice itself, and went on downhill wherever a vibration at Γ was unstable, alone or with a strain, whose stiffness was taken from the learned potential. So only distortions with this cell's period were tried. Force constants are by central differences: along all 138 directions in PBEsol, and along the soft and polar ones (28 in r²SCAN+rVV10 and 33 in the LDA) in the others, with PBEsol's between the rest. Optical permittivities and Born charges are by perturbation theory, which VASP doesn't have for meta-GGAs. So each permittivity that is labelled r²SCAN+rVV10 has that functional's structure and forces, but PBEsol's optical part and Born charges on that structure. For fields of 1 MV/cm, the atoms are relaxed at fixed strain under the field's forces on their zero-field Born charges, with the symmetry that the field leaves. Gaps are on a finer mesh through Γ. A hybrid's is for the r²SCAN+rVV10 structure, as PBEsol's gap there plus the hybrid's change from it on a coarse mesh. The dielectric-dependent hybrid is PBE0 with its share of exact exchange set to 1 over PBEsol's mean optical permittivity there.", "definitions": "Permittivities are relative and at fixed strain, for one domain with classical ions at 0 K, and have no part from moving walls, hopping defects or carriers. a, b and c are the conventional axes of the ideal anatase structure, as this cell deforms them. Where it shears them, values along a, b and c are along the three perpendicular directions that lie nearest to them. A mean is a third of the trace. A numerical range is for every force constant being 0.1 eV/Å² stiffer or softer, and a permittivity is given as over a value where a direction that carries a dipole is too flat to resolve. The permittivity between two fields is the change in electric displacement over the change in field, each applied to the relaxed cell. An axis's soft mode is the lowest transverse vibration that gives at least a tenth of the ions' permittivity along it, or else the one that gives most. Where several give about a tenth, a slight change in the forces can change which that is. A negative frequency is an imaginary one. A polar distortion is one that allows a polarisation which the ions on their ideal sites wouldn't, and may be only a dopant's off-centring. Shifts are from the nearest ideal sites, less the anions' mean shift. Their polarisation has no part from the electrons, and includes that of the atoms that move around a dopant or vacancy, which isn't ferroelectricity. Space groups hold within 0.012 Å, and coordinations are Hoppe's effective ones. A cell's framework is the bonds of the cations on Ti's sites, up to 1.3 times each one's mean length. The cell counts as its phase while it keeps most of the ideal framework's bonds, gains few others, and keeps roughly its shape, so it may be tilted, distorted, or rebuilt around a dopant.", "known_errors": ["Against measurements, where the first method is judged by marks that were set beforehand. In these checks alone, a cell with any polar distortion counts as having a 1/ε of 0, since none of the measured crystals is ferroelectric.", "1/ε of rutile, anatase, SnO₂ and GeO₂ at room temperature, in r²SCAN+rVV10, PBEsol and the LDA: 7 values are off by a mean 27%, 31% and 21%, or with signs −23%, −31% and −19% (mark 20%). That misses.", "1/ε of rutile, titanates and BaZrO₃ under 50 K, in r²SCAN+rVV10, PBEsol and the LDA: 6 values are off by a mean 32%, 49% and 31%, or with signs −27%, −49% and −2.7% (mark 20%). That misses.", "1/ε between undoped oxides or their axes, in r²SCAN+rVV10, PBEsol and the LDA: 20 changes are off by 23%, 24% and 26% of their mean size (mark 50%); the sign is right in 20, 20 and 20 of 20 (mark 80%). That passes. Scored again afterwards, with each polar cell's own permittivity: 20 changes are off by 24%, 26% and 26% of their mean size; the sign is right in 20, 19 and 20 of 20.", "1/ε with doping or alloying, in rutile, perovskites and MgO, where Al in rutile has only a sign, in r²SCAN+rVV10, PBEsol and the LDA: 7 changes are off by 132%, 122% and 136% of their mean size (mark 50%); the sign is right in 8, 5 and 7 of 10 (mark 80%). That misses. Scored again afterwards, with each polar cell's own permittivity: 7 changes are off by 62%, 72% and 63% of their mean size; the sign is right in 8, 6 and 7 of 10.", "SrTiO₃'s permittivity between ±1 MV/cm at room temperature, from a fit that is probably extrapolated, and which of two directions in rutile a field lowers more, in r²SCAN+rVV10, PBEsol and the LDA: 1 value is off by 39%, 54% and 17%, or with signs 39%, 54% and 17% (mark 30%); the sign is right in 1, 1 and 1 of 1 (mark 100%). That misses.", "Undoped oxides' soft modes at room temperature, in r²SCAN+rVV10, PBEsol and the LDA: 11 values are off by a mean 17%, 27% and 15%, or with signs −14%, −27% and −9% (mark 15%). That misses.", "Undoped oxides' lattice constants at room temperature, in r²SCAN+rVV10, PBEsol and the LDA: 12 values are off by a mean 0.2%, 0.3% and 1.2%, or with signs −0.2%, −0.3% and −1.2% (mark 0.5%). That passes.", "Undoped oxides' optical permittivity, which for the first method is PBEsol's on its structure, in r²SCAN+rVV10, PBEsol and the LDA: 7 values are off by a mean 15%, 16% and 15%, or with signs 15%, 16% and 15% (mark 10%). That misses.", "Undoped oxides' gaps, mostly optical ones, in HSE06, the dielectric-dependent hybrid, r²SCAN+rVV10, PBEsol and the LDA: 18 values are off by a mean 8%, 6%, 29%, 42% and 40%, or with signs −2.6%, 3.0%, −29%, −42% and −40% (mark 10%); 11 changes are off by 38%, 20%, 38%, 48% and 43% of their mean size (mark 50%); the sign is right in 10, 11, 10, 9 and 10 of 11 (mark 80%). That passes.", "A ferroelectric cell's permittivity is that of one frozen domain. So a dopant or strain that makes it more polar can lower it here, and yet raise it at room temperature, by bringing the Curie point nearer. No such permittivity has a check against measurements.", "A finer k-mesh moved a soft mode's force constant by up to 0.1 eV/Å² in rutile, anatase and SrTiO₃, which is about 3% of a permittivity of 100, and 30% of one of 1,000. Equivalent axes can differ by as much. Four cases were repeated whole on finer meshes, which moved their gaps by under 1%.", "In the first 63 repeats in Quantum ESPRESSO, with other potentials, PBEsol's 1/ε differed by a median 3%. Soft crystals differed more: KTaO₃'s permittivity was about 330 here and 2,500 there, and BaO's 109 and 75.", "A doped cell is one arrangement, and not an average over them. So the arrangement, and the cell's shape, can decide the sign of a change, and of a trend with the share.", "The learned potential slightly favours polar forms. Of the first 135 cells that were searched again from another seed, two ended lower, by 1 and 4 meV per formula unit. "], "doubts": ["Some of these results are doubtful; see the notes after them."], "static_permittivity_along_a_b_c": {"r²SCAN+rVV10": [41.2, 62.4, 25.8], "PBEsol": [43.1, 63.8, 27.2], "LDA": [37.1, 88.3, 23.9]}, "mean_static_permittivity": {"r²SCAN+rVV10": 43.1, "PBEsol": 44.7, "LDA": 49.8}, "principal_static_permittivities": {"r²SCAN+rVV10": [24.8, 41.0, 63.6], "PBEsol": [26.0, 43.0, 65.1], "LDA": [23.9, 37.1, 88.3]}, "optical_permittivity_along_a_b_c": {"PBEsol on the r²SCAN+rVV10 structure": [6.04, 6.42, 5.8], "PBEsol": [6.02, 6.39, 5.79], "LDA": [6.11, 6.51, 5.83]}, "along b (the most polarisable axis in PBEsol)": {"static_permittivity's_numerical_range": {"r²SCAN+rVV10": [60.6, 64.5], "PBEsol": [61.8, 66.1], "LDA": [81.0, 103]}, "permittivity_between_fields_of_±1_MV_per_cm": {"r²SCAN+rVV10": 85.0, "PBEsol": 90.7, "LDA": 67.4}, "energy_stored_in_each_field_J_per_cm3": {"r²SCAN+rVV10": [3.15, 3.47], "PBEsol": [3.25, 3.58], "LDA": [2.7, 2.7]}}, "soft_mode_along_a_b_c_per_cm": {"r²SCAN+rVV10": [250, 239, 321], "PBEsol": [243, 229, 297], "LDA": [264, 37, 320]}, "its_share_of_the_ions'_permittivity": {"r²SCAN+rVV10": [0.13, 0.15, 0.1], "PBEsol": [0.11, 0.16, 0.08], "LDA": [0.32, 0.16, 0.13]}, "the_cell's_lowest_and_highest_optical_vibration_per_cm": {"PBEsol": [54, 893]}, "gap_eV": {"r²SCAN+rVV10": 2.53, "PBEsol": 2.15, "LDA": 2.09, "HSE06": 3.67, "dielectric-dependent hybrid": 3.62}, "dielectric-dependent_hybrid's_share_of_exact_exchange": 0.164, "space_group": {"r²SCAN+rVV10": "P1, with a polar distortion", "PBEsol": "P1, with a polar distortion", "LDA": "Pm, whose arrangement is itself polar"}, "a_b_c_A": {"r²SCAN+rVV10": [3.845, 3.783, 9.714], "PBEsol": [3.834, 3.781, 9.749], "LDA": [3.799, 3.747, 9.661]}, "angles_deg": {"r²SCAN+rVV10": [89.9, 88.9, 90.0], "PBEsol": [89.8, 88.6, 90.0], "LDA": [90.0, 88.7, 90.0]}, "volume_per_formula_unit_A3": {"r²SCAN+rVV10": 35.32, "PBEsol": 35.32, "LDA": 34.37}, "what_explains_them_in_r²SCAN+rVV10": {"by_element": {"Ti": {"mean_bond_A": 1.938, "shortest_bond_A": 1.686, "coordination": 5.6, "largest_shift_A": 0.61, "mean_PBEsol_born_charge_along_a_b_c_e": [5.75, 6.21, 5.31]}, "La": {"mean_bond_A": 2.368, "shortest_bond_A": 2.255, "coordination": 5.7, "largest_shift_A": 1.59, "mean_PBEsol_born_charge_along_a_b_c_e": [4.36, 4.72, 4.66]}, "O": {"largest_shift_A": 1.2, "mean_PBEsol_born_charge_along_a_b_c_e": [-2.88, -3.11, -2.7]}}, "framework's_bonds": {"ideal": 93, "lost": 0, "new": 5}, "cations_on_the_sites_beside_each_anion_vacancy": ["La Ti Ti"], "valence_edge": {"over_the_mean_potential_at_the_oxygen_cores_eV": 122.43, "elements'_shares": {"O": 0.96}}, "conduction_edge": {"over_the_mean_potential_at_the_oxygen_cores_eV": 124.95, "elements'_shares": {"Ti": 0.94, "O": 0.05}}}, "changes": {"from": "anatase TiO₂, stress-free", "1000 over the mean static permittivity": {"r²SCAN+rVV10": 2.2, "PBEsol": 3.1, "LDA": -2.3, "methods_agree_on_the_sign": "no"}, "the permittivity between fields of ±1 MV/cm along the most polarisable axis": {"r²SCAN+rVV10": 27.7, "PBEsol": 28.1, "LDA": 14.3, "methods_agree_on_the_sign": "yes"}, "the gap, in eV": {"r²SCAN+rVV10": -0.02, "PBEsol": 0.01, "LDA": -0.02, "HSE06": -0.02, "dielectric-dependent hybrid": 0.12, "methods_agree_on_the_sign": "too close to tell"}}, "r²SCAN+rVV10_structure": {"cell_A": [[7.689, 0.003, 0.072], [0.003, 7.567, 0.01], [0.09, 0.012, 9.713]], "fractional_positions": {"Ti": "0.0251 0.0061 0.9875; 0.2506 0.2485 0.5022; 0.0015 0.2501 0.2435; 0.2910 0.9978 0.7537; 0.0253 0.4965 0.9872; 0.9403 0.7500 0.2215; 0.2897 0.4897 0.7527; 0.5276 0.0096 0.9952; 0.7530 0.2497 0.4901; 0.5020 0.2506 0.2449; 0.7747 0.0053 0.7503; 0.5274 0.5094 0.9943; 0.6773 0.7498 0.5128; 0.7737 0.4916 0.7501", "La": "0.0706 0.7483 0.5747; 0.4014 0.7510 0.2624", "O": "0.9819 0.0045 0.1892; 0.2872 0.2482 0.7169; 0.0001 0.2500 0.4456; 0.2699 0.0042 0.9560; 0.2318 0.0124 0.5569; 0.0252 0.2506 0.0306; 0.2529 0.2484 0.2900; 0.0208 0.9900 0.7841; 0.9826 0.4958 0.1892; 0.2783 0.7496 0.7392; 0.1106 0.7498 0.3394; 0.2694 0.4961 0.9552; 0.2331 0.4856 0.5563; 0.0132 0.7504 0.0291; 0.0210 0.5081 0.7834; 0.5128 0.0131 0.1936; 0.7767 0.2491 0.6992; 0.5026 0.2497 0.4529; 0.7714 0.0073 0.9493; 0.7637 0.9944 0.5400; 0.5191 0.2508 0.0290; 0.7537 0.2509 0.2912; 0.5290 0.0020 0.7870; 0.5089 0.4878 0.1926; 0.7750 0.7494 0.7049; 0.4595 0.7501 0.4964; 0.7712 0.4948 0.9489; 0.7636 0.5049 0.5403; 0.5166 0.7503 0.0218; 0.7386 0.7495 0.3245; 0.5283 0.4980 0.7862"}}, "notes_on_the_results": {"doubts": ["The anatase cell is partly rebuilt, since its framework has 5 bonds that the ideal phase lacks.", "The functionals end in different space groups, which adds to their differences.", "In r²SCAN+rVV10 and PBEsol a field of 1 MV/cm seems to switch the cell to another polarisation or form, which may even lie slightly lower, so the permittivity between the fields includes that jump, and may not be reversible.", "In r²SCAN+rVV10, PBEsol and the LDA the cell is polar, so its permittivity may be a frozen ferroelectric's, and far from that at room temperature."]}, "run_times": ["a search with the learned potential PET-MAD (47 atoms): 443 s on 16 vCPUs (AMD EPYC).", "a search with the learned potential PET-MAD (47 atoms): 553 s on 32 vCPUs (AMD EPYC).", "PBEsol relaxation in VASP, 4 runs (47 atoms): 430 to 966 s each on 32 vCPUs (AMD EPYC, Intel Xeon).", "PBEsol forces on displaced atoms in VASP, 11 runs (47 atoms): 1,678 to 4,094 s each on 32 vCPUs (AMD EPYC, Intel Xeon).", "r²SCAN+rVV10 relaxation in VASP, 2 runs (47 atoms): 826 to 1,525 s each on 32 vCPUs (AMD EPYC).", "PBEsol permittivity and Born charges by perturbation theory in VASP, 2 runs (47 atoms): 2,180 to 2,510 s each on 32 vCPUs (AMD EPYC).", "r²SCAN+rVV10 forces on displaced atoms in VASP, 9 runs (47 atoms): 928 to 2,448 s each on 32 vCPUs (AMD EPYC, Intel Xeon).", "r²SCAN+rVV10 relaxation under constant forces in VASP, 6 runs (47 atoms): 761 to 1,559 s each on 32 vCPUs (AMD EPYC, Intel Xeon).", "r²SCAN+rVV10 levels on a fine mesh in VASP (47 atoms): 1,657 s on 32 vCPUs (AMD EPYC).", "PBEsol relaxation under constant forces in VASP, 2 runs (47 atoms): 446 to 1,075 s each on 32 vCPUs (AMD EPYC, Intel Xeon).", "PBEsol levels on a fine mesh in VASP, 2 runs (47 atoms): 1,096 to 1,240 s each on 32 vCPUs (AMD EPYC).", "LDA relaxation in VASP (47 atoms): 591 s on 32 vCPUs (AMD EPYC).", "LDA forces on displaced atoms in VASP, 5 runs (47 atoms): 143 to 1,228 s each on 32 vCPUs (AMD EPYC, Intel Xeon).", "LDA permittivity and Born charges by perturbation theory in VASP (47 atoms): 1,482 s on 32 vCPUs (AMD EPYC).", "LDA relaxation under constant forces in VASP (47 atoms): 587 s on 32 vCPUs (AMD EPYC).", "LDA levels on a fine mesh in VASP (47 atoms): 988 s on 32 vCPUs (AMD EPYC).", "HSE06 single point in VASP (47 atoms): 1,161 s on 32 vCPUs (AMD EPYC).", "dielectric-dependent hybrid single point in VASP (47 atoms): 1,571 s on 32 vCPUs (AMD EPYC)."]}